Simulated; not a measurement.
{"material": "amorphous Si₂₄Ag₂₀S₅₆", "nominal_atomic_percent": {"Ag": 20.0, "S": 56.0, "Si": 24.0}, "how_its_cells_were_made": "The learned potential PET-MAD-S 1.6 cooled 6 melts of about 100 atoms (starting temperature 1700 to 2000 K) at 18 to 22 K/ps, under 1 GPa and with its pressure corrected to DFT's, to 45% of their starting temperature, and then to 300 K in a few ps. VASP, in r²SCAN+rVV10 without spin, then relaxed each glass's atoms and volume at 0 K. The melts were cooled under a load, which was chosen to bring six trial glasses near their measured densities. So fast a quench leaves more disorder than a real glass has, and the composition may really crystallise or unmix.", "cell": "Number 1 of 6. One cell's values scatter about the glass's.", "atoms_in_the_cell": {"Ag": 20, "S": 56, "Si": 24}, "structure": {"method": "A learned potential's quench, last relaxed in r²SCAN+rVV10 by our DFT code.", "cubic_cell_side_angstrom": 12.982, "positions_angstrom": {"Ag": [[2.06, 3.82, 9.55], [8.37, 9.62, 8.88], [10.35, 9.84, 3.22], [7.96, 9.84, 5.93], [6.59, 10.72, 1.14], [10.31, 4.16, 5.88], [12.36, 6.73, 10.23], [0.03, 2.09, 8.39], [10.15, 11.35, 7.0], [8.0, 4.49, 12.57], [6.09, 8.56, 12.07], [0.35, 12.19, 5.18], [5.18, 1.68, 1.23], [2.25, 7.24, 0.06], [8.88, 0.78, 10.79], [3.15, 3.4, 6.86], [5.63, 12.64, 5.01], [3.38, 7.09, 8.36], [3.73, 2.6, 3.68], [9.27, 6.88, 9.86]], "S": [[6.03, 4.53, 10.71], [12.95, 11.89, 8.37], [1.67, 9.41, 10.15], [1.39, 1.41, 6.42], [8.26, 6.95, 12.13], [3.59, 5.06, 3.05], [7.35, 2.5, 8.32], [7.22, 5.58, 2.58], [6.17, 5.18, 6.26], [2.81, 5.99, 10.67], [10.05, 9.73, 12.62], [12.94, 7.91, 12.44], [3.82, 11.94, 11.28], [7.1, 10.79, 11.71], [11.67, 8.99, 8.97], [12.93, 1.2, 3.21], [10.72, 6.82, 1.87], [10.92, 2.04, 9.73], [9.45, 0.33, 2.86], [5.29, 8.06, 3.42], [8.29, 2.96, 4.9], [3.8, 2.1, 9.14], [9.47, 5.35, 7.86], [10.65, 3.58, 2.46], [11.06, 1.16, 6.03], [2.91, 9.79, 1.12], [1.02, 7.94, 3.59], [4.77, 6.72, 0.23], [6.45, 12.14, 8.61], [0.6, 5.1, 1.23], [0.67, 2.46, 11.72], [8.16, 12.5, 5.87], [12.53, 11.53, 11.64], [5.03, 1.99, 5.7], [1.64, 9.18, 6.69], [2.37, 11.18, 3.94], [5.28, 12.39, 2.39], [6.46, 1.18, 11.28], [8.61, 7.52, 5.18], [3.18, 11.8, 7.9], [10.78, 4.56, 12.01], [7.55, 2.66, 1.12], [9.61, 11.62, 9.5], [12.53, 10.61, 1.83], [8.29, 8.99, 2.18], [4.75, 9.21, 9.16], [12.68, 4.23, 5.04], [11.68, 10.25, 5.23], [7.08, 7.69, 8.34], [2.13, 0.09, 0.93], [3.61, 3.33, 12.9], [11.98, 7.01, 6.27], [12.86, 4.83, 8.67], [5.45, 10.23, 5.77], [2.5, 5.77, 6.41], [10.59, 1.09, 12.95]], "Si": [[1.92, 1.72, 2.38], [11.44, 4.94, 1.03], [9.42, 7.93, 0.58], [12.86, 2.08, 5.16], [4.26, 5.07, 11.82], [0.58, 9.84, 8.39], [3.31, 11.74, 2.07], [12.16, 9.79, 12.84], [7.32, 7.47, 3.48], [3.28, 10.67, 9.68], [7.87, 6.32, 6.98], [5.13, 6.15, 2.41], [5.7, 2.59, 9.71], [1.49, 3.22, 0.6], [5.87, 12.16, 10.69], [5.06, 10.8, 7.69], [9.23, 0.99, 4.88], [1.39, 9.79, 2.63], [6.68, 3.1, 6.36], [11.57, 11.03, 9.8], [0.47, 5.46, 6.75], [0.04, 8.6, 5.4], [9.46, 2.04, 1.54], [11.5, 2.54, 11.63]]}}, "density": {"method": "The volume that VASP's r²SCAN+rVV10 gave after the learned potential's quench.", "known_error": "It was about 4% under the measured density in 32 chalcogenide glasses and films.", "g_per_cm3": 3.51}, "thermal_conductivity": {"method": "Calculated by the harmonic theory of Allen and Feldman, in r²SCAN+rVV10 without spin, by our plane-wave PAW DFT code. That relaxed the cell's atoms again at its volume, to 0.003 eV/Å, and found its force constants by perturbation theory, at 420 eV and Γ. They were interpolated to 4×4×4 wavevectors, with the long-ranged forces of the Born charges. A mode's diffusivity sums its couplings to the others by the heat flux, and we gave that sum's delta function a Gaussian's standard deviation of 0.68 meV, which is four spacings of the lower half of the modes. The modes have Bose–Einstein statistics, and the structure is frozen at every temperature. Anharmonicity, the long free paths of sound waves, any electrons' heat and a film's interfaces are left out.", "known_error": "It usually reads low, and it failed its check on changes. For about 35 chalcogenide glasses and films at room temperature, it gave a median of about 0.75 of the measured value, and 0.6 to 1.15 for eight in ten. Most bulk selenides read about 0.7, as did Ge₂Sb₂Te₅, the best-measured film, while one laboratory's films and two Te-rich glasses mostly read high. It followed the changes among bulk Ge–Ga–Se glasses, but among like tellurides it did worse than assuming none. Other temperatures are unchecked, and many such glasses soften or crystallise below 600 K.", "at_300_k_w_per_m_k": 0.266, "along_x_y_and_z_at_300_k_w_per_m_k": [0.264, 0.244, 0.29], "by_temperature_w_per_m_k": {"100 K": 0.192, "150 K": 0.227, "200 K": 0.247, "250 K": 0.259, "300 K": 0.266, "400 K": 0.275, "500 K": 0.28, "600 K": 0.282}}, "dielectric_response": {"method": "Perturbation theory in r²SCAN+rVV10 by our DFT code, on one shifted k-point, with the ions' part from the harmonic modes at Γ. One soft mode can dominate that part in a cell.", "known_error": "These weren't checked against measurements, and defect levels in a quenched cell's gap can inflate them. In 99 chalcogenide cells the electronic constant was a median 6% above that of a method in VASP, and the static one 9%.", "electronic_dielectric_constant": 5.63, "static_dielectric_constant": 9.75, "mean_born_charges_e": {"Ag": 1.0, "S": -1.52, "Si": 2.71}}, "run_times": ["r²SCAN+rVV10 relaxation, perturbation theory with a field and Allen–Feldman sums in our DFT code (100 atoms): 619 s on 16 vCPUs (AMD EPYC)."]}